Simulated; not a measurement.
{"formula": "Ag2IrBr4F2", "space_group": "C2/m", "property": "band gap", "method": {"name": "HSE06, without phonons or spin–orbit coupling", "program": "dft", "known_error": "In our one test on a magnet of a 4d or 5d metal HSE06's gap was about 2 eV wider than the measured one, and in 44 magnetic insulators of 3d metals it missed by 0.7 eV on average."}, "notes": ["The least direct gap is taken within one spin.", "HSE06's band edges were sought on its k-mesh, at points where the ground state's bands lie at or near their edges, and where its own levels pointed to a narrower gap. So a place that symmetry doesn't fix is usually taken from those bands, and is only rough.", "HSE06 with spin–orbit coupling isn't set up here for magnets.", "Spin–orbit coupling, which is left out, may change this gap.", "An atomic sphere holds only a third to three quarters of a 4d or 5d ion's spin.", "Coordinates of k are in the reciprocal axes of the conventional cell.", "The remaining notes are on the crystal's structure and ground state.", "Without a U, r²SCAN+rVV10 can turn an insulating oxide or halide with moments into a metal.", "The magnetic orders were compared without spin–orbit coupling, which is strong on Ir, and can change which is lowest.", "r²SCAN+rVV10 can give a metal moments that are too large, or that the real one lacks, and can choose the wrong order."], "caution": "The crystal's structure or ground state is in some doubt; see the notes after the results.", "structure": {"cell": {"a": 9.688, "b": 7.507, "c": 5.413, "beta": 92.67}, "sites": [["Ag", "4i", 0.36, 0, 0.0981], ["Ir", "2a", 0, 0, 0], ["Br", "8j", 0.1224, 0.2291, 0.2486], ["F", "4i", 0.1484, 0, 0.7713]], "relaxed_in": "r²SCAN+rVV10", "starting_structure": "a calculated one from the Alexandria database"}, "values": {"band_gap_eV": 0.73, "gap_type": "indirect", "valence_top_at": "zone-boundary point k = (1, 0, −0.5)", "conduction_bottom_at": "zone-boundary point k = (0, 0, 0.5)", "least_direct_gap_eV": 1.02, "least_direct_gap_at": "near k = (0, 0.49, 0.5)", "band_gap_with_spin_orbit_eV": null, "sizes_of_the_largest_moments_within_atomic_spheres_μB": {"Ir": 0.48}}, "ground_state": {"method": "r²SCAN+rVV10", "program": "dft", "energy_above_hull_meV_per_atom": 88, "band_gap_eV": 0.0, "band_gap_with_spin_orbit_eV": 0.0, "magnetic_order": "ferromagnetic", "kind_of_order_is_decided_in_this_method": false}, "notes_on_the_results": {"notes": ["Both edges belong to the minority spin.", "The structure was relaxed as a metal's, since r²SCAN+rVV10 leaves it no gap.", "The remaining notes are on the crystal's structure and ground state.", "The crystal's relaxation moved far from the starting structure.", "The magnetic order is undecided, since the lowest states are too close to rank with confidence.", "Spin–orbit coupling takes the ground state's density of states at the Fermi level from 0.23 to 0.34 per eV per atom."]}, "run_times": {"this_property": ["HSE06 single point with band energies, 6 runs (9 atoms, 80 k-points, spin-polarised): from 39 s (bands at 15 k-points) to 96 s (bands at 14 k-points) on 16 vCPUs (Intel Xeon), summing to 6.3 min.", "PBEsol+U single point, 2 runs (9 atoms, 18 k-points, spin-polarised): 6 to 7 s each on 4 vCPUs (Intel Xeon).", "PBEsol+U search for the lowest filling of the orbitals (9 atoms, 18 k-points, spin-polarised, light settings): 3.9 min on 4 vCPUs (Intel Xeon).", "Together these used 2.0 vCPU-hours."]}}